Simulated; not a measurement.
{"series": "The size of P on a site of Si in metals", "what_changes": "the host", "about": "These values are gathered from the members' own records, and the series may have further members that aren't given here. A pair of members is compared in the methods that have both. The methods disagree on it if two put it in opposite orders, each by more than any stated margin, and it's otherwise too close to tell if one is within that margin. Signs are counted likewise. A percentage is null where the mean size is within the margin. Agreement between methods doesn't show that they're right.", "quantities": [{"quantity": "the relaxation volume, in Å³", "methods_and_checks": ["Plane-wave PAW DFT, from supercells' stresses, with each method on its own lattice. On about 4×4×4 k-points the main method (PBEsol, or RPBE in Fe, Co and Ni) missed 63 measured volumes of solutes and vacancies in elemental metals by just over 25% of their mean size on average, with every clear sign right, which narrowly fails a mark that was set beforehand. It was worst in iron and for both vacancies that were checked, whose contractions came out about twice the measured ones. No compound was checked. The series' departures from straight lines depend on the k-mesh, and are unsure."], "members": [{"member": "B20 CoSi", "PBEsol": -0.8, "r²SCAN": -0.6, "RPBE": -0.7}, {"member": "C11b MoSi2", "PBEsol": -0.8, "r²SCAN": -0.4, "RPBE": -0.6}, {"member": "C54 TiSi2", "PBEsol": -1.8, "r²SCAN": -1.4, "RPBE": -1.6}, {"member": "fluorite-type CoSi2", "PBEsol": -1.2, "r²SCAN": -1.1, "RPBE": -1.0}, {"member": "fluorite-type NiSi2", "PBEsol": 1.1, "r²SCAN": 1.8, "RPBE": 1.4}, {"member": "orthorhombic NiSi", "PBEsol": -0.4, "r²SCAN": -0.1, "RPBE": -0.2}], "agreement": {"margin": 0.7, "all methods": {"on_each_member's_sign": {"agree": 3, "disagree": 0, "too_close_to_tell": 3}, "on_each_pair's_order": {"agree": 9, "disagree": 0, "too_close_to_tell": 6}}, "r²SCAN against PBEsol": {"on_each_member's_sign": {"agree": 3, "disagree": 0, "too_close_to_tell": 3}, "on_each_pair's_order": {"agree": 9, "disagree": 0, "too_close_to_tell": 6}, "mean_difference": 0.35, "mean_absolute_difference_as_percent_of_the_mean_size": 34.4, "mean_absolute_difference_in_changes_between_members_as_percent_of_their_mean_size": 21.9}, "RPBE against PBEsol": {"on_each_member's_sign": {"agree": 3, "disagree": 0, "too_close_to_tell": 3}, "on_each_pair's_order": {"agree": 9, "disagree": 0, "too_close_to_tell": 6}, "mean_difference": 0.2, "mean_absolute_difference_as_percent_of_the_mean_size": 19.7, "mean_absolute_difference_in_changes_between_members_as_percent_of_their_mean_size": 5.9}}}]}